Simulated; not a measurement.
{"material": "Pb(111) on V-ended SrVO₃(001) (cubic perovskite structure)", "family": "metal films on metallic oxides", "design": {"metal": "Pb(111)", "substrate": "SrVO3(001):V"}, "interface": "Pb(111) on V-ended SrVO₃(001) (cubic perovskite structure)", "metal_structure": "fcc", "model": "A clean film on a clean face, at 0 K. It is strained to a common cell with at least six of its atoms to a layer, and never to a smaller one or a multiple of that, even where the two lattices match, so it usually meets the face at many different sites. The work of adhesion is the work to part them, or twice the metal's surface energy if that is less. The contact angle follows from it by the Young–Dupré equation.", "method": "r²SCAN+rVV10 with PAW at 450 eV, in the DFT code. The learned potential PET-MAD searched for the face's reconstruction and the film's placing, and DFT relaxed the lowest that it found, with the ceramic's lower half held and the film's outer layers rigid. There is no dipole correction. Each material's crystal and surface energy, and an insulator's band edges, were calculated once beforehand, and aren't among this design's timed runs.", "check_against_measurements": {"summary": "No measurement of wetting was found for these crystals, so the values are unchecked. On insulating oxides and halides, the same method's changes were 0.73 J/m² off, against 0.84 for predicting none.", "properties": {}}, "warnings": ["This face's ending names its highest atoms, or an ionic crystal's highest cation, which needn't make up its whole outer plane."], "caution": "Some of these results are doubtful; see the notes after them.", "work_of_adhesion_J_per_m2": 0.66, "work_to_part_J_per_m2": 0.66, "work_to_part_before_sides_relax_J_per_m2": 0.7, "work_to_part_by_PET_MAD_J_per_m2": 0.3, "given_back_as_sides_relax_J_per_m2": {"film": 0.02, "ceramic": 0.02}, "contact_angle_degrees": 66, "metal_surface_energy_J_per_m2": 0.47, "ceramic_surface_energy_mean_of_both_faces_J_per_m2": 1.51, "first_layer_above_highest_ceramic_atom_angstrom": 2.8, "first_layer_to_nearest_ceramic_atom": {"Pb–Sr": {"least_angstrom": 4.59, "mean_angstrom": 4.93, "film_atoms": 15, "film_atoms_near_the_least": 10, "near_means_within_angstrom": 0.35}, "Pb–O": {"least_angstrom": 2.7, "mean_angstrom": 3.03, "film_atoms": 15, "film_atoms_near_the_least": 9, "near_means_within_angstrom": 0.35}, "Pb–V": {"least_angstrom": 3.09, "mean_angstrom": 3.3, "film_atoms": 15, "film_atoms_near_the_least": 12, "near_means_within_angstrom": 0.35}}, "in_the_top_angstrom_of_a_cell_of_the_bare_face": "2 O and 1 V", "area_angstrom2": 145.8, "film_principal_strains": [-0.0252, -0.062], "angle_as_laid_between_film_shortest_in_plane_bond_and_face_shortest_repeat_degrees": 4.4, "k_mesh": [2, 2, 1], "crystals": ["SrVO₃ is indexed in Pm-3m, with a = 3.818 Å, as DFT relaxed it. It started from the Crystallography Open Database's entry 1512117, which PET-MAD relaxed first."], "structure_relaxed_by_PET_MAD": {"cell_angstrom": [[3.818, 11.453, 0.0], [-11.453, 3.818, 0.0], [0.0, 0.0, 32.554]], "elements": ["Sr", "Sr", "Sr", "Sr", "Sr", "Sr", "Sr", "Sr", "Sr", "Sr", "O", "O", "O", "O", "O", "O", "O", "O", "O", "O", "V", "V", "V", "V", "V", "V", "V", "V", "V", "V", "O", "O", "O", "O", "O", "O", "O", "O", "O", "O", "O", "O", "O", "O", "O", "O", "O", "O", "O", "O", "Sr", "Sr", "Sr", "Sr", "Sr", "Sr", "Sr", "Sr", "Sr", "Sr", "O", "O", "O", "O", "O", "O", "O", "O", "O", "O", "V", "V", "V", "V", "V", "V", "V", "V", "V", "V", "O", "O", "O", "O", "O", "O", "O", "O", "O", "O", "O", "O", "O", "O", "O", "O", "O", "O", "O", "O", "Sr", "Sr", "Sr", "Sr", "Sr", "Sr", "Sr", "Sr", "Sr", "Sr", "O", "O", "O", "O", "O", "O", "O", "O", "O", "O", "V", "V", "V", "V", "V", "V", "V", "V", "V", "V", "O", "O", "O", "O", "O", "O", "O", "O", "O", "O", "O", "O", "O", "O", "O", "O", "O", "O", "O", "O", "Pb", "Pb", "Pb", "Pb", "Pb", "Pb", "Pb", "Pb", "Pb", "Pb", "Pb", "Pb", "Pb", "Pb", "Pb", "Pb", "Pb", "Pb", "Pb", "Pb", "Pb", "Pb", "Pb", "Pb", "Pb", "Pb", "Pb", "Pb", "Pb", "Pb", "Pb", "Pb", "Pb", "Pb", "Pb", "Pb", "Pb", "Pb", "Pb", "Pb", "Pb", "Pb", "Pb", "Pb", "Pb", "Pb", "Pb", "Pb", "Pb", "Pb", "Pb", "Pb", "Pb", "Pb", "Pb", "Pb", "Pb", "Pb", "Pb", "Pb"], "positions_angstrom": [[-7.636, 3.818, 5.658], [-7.636, 7.636, 5.658], [-7.636, 11.454, 5.658], [-3.818, 3.818, 5.658], [-3.818, 7.636, 5.658], [-3.818, 11.454, 5.658], [0.0, 0.0, 5.658], [0.0, 3.818, 5.658], [0.0, 7.636, 5.658], [0.0, 11.454, 5.658], [-5.726, 5.727, 5.5], [-5.726, 9.545, 5.5], [-5.726, 13.363, 5.5], [-1.909, 5.727, 5.5], [-1.909, 9.545, 5.5], [-5.726, 1.909, 5.5], [-9.544, 5.727, 5.5], [-9.544, 9.545, 5.5], [1.909, 9.545, 5.5], [-1.909, 1.909, 5.5], [-5.726, 5.727, 7.398], [-5.726, 9.545, 7.398], [-5.726, 13.363, 7.398], [-1.908, 5.727, 7.398], [-1.908, 9.545, 7.398], [-5.726, 1.909, 7.398], [-9.544, 5.727, 7.398], [-9.544, 9.545, 7.398], [1.909, 9.545, 7.398], [-1.908, 1.909, 7.398], [-7.636, 5.727, 7.411], [-7.636, 9.545, 7.411], [-7.636, 13.363, 7.411], [-3.818, 5.727, 7.411], [-3.818, 9.545, 7.411], [-3.818, 13.363, 7.411], [0.0, 1.909, 7.411], [0.0, 5.727, 7.411], [0.0, 9.545, 7.411], [-3.818, 1.909, 7.411], [-5.726, 3.818, 7.411], [-5.726, 7.636, 7.411], [-5.726, 11.454, 7.411], [-1.908, 3.818, 7.411], [-1.908, 7.636, 7.411], [-1.908, 11.454, 7.411], [-9.544, 3.818, 7.411], [-9.544, 7.636, 7.411], [1.909, 7.636, 7.411], [1.909, 11.454, 7.411], [-7.636, 3.818, 9.326], [-7.636, 7.636, 9.326], [-7.636, 11.454, 9.326], [-3.818, 3.818, 9.326], [-3.818, 7.636, 9.326], [-3.818, 11.454, 9.326], [0.0, 0.0, 9.326], [0.0, 3.818, 9.326], [0.0, 7.636, 9.326], [-0.0, 11.454, 9.326], [-5.727, 5.727, 9.326], [-5.727, 9.545, 9.326], [-5.727, 13.362, 9.326], [-1.909, 5.727, 9.326], [-1.909, 9.545, 9.326], [-5.727, 1.909, 9.326], [-9.545, 5.727, 9.326], [1.909, 5.727, 9.326], [1.909, 9.545, 9.326], [-1.909, 1.909, 9.326], [-5.728, 5.728, 11.242], [-5.727, 9.546, 11.241], [-5.727, 13.362, 11.238], [-1.91, 5.729, 11.237], [-1.91, 9.548, 11.242], [-5.728, 1.912, 11.244], [-9.548, 5.725, 11.236], [1.907, 5.726, 11.236], [1.91, 9.546, 11.236], [-1.909, 1.911, 11.234], [-7.639, 5.728, 11.251], [-7.637, 9.545, 11.248], [-7.635, 13.363, 11.245], [-3.817, 5.728, 11.25], [-3.818, 9.547, 11.252], [-3.82, 13.364, 11.253], [0.0, 1.909, 11.243], [-0.0, 5.729, 11.243], [0.001, 9.547, 11.248], [-3.816, 1.91, 11.25], [-5.727, 3.82, 11.247], [-5.727, 7.637, 11.245], [-5.726, 11.454, 11.249], [-1.908, 3.82, 11.249], [-1.909, 7.639, 11.249], [-1.91, 11.457, 11.249], [-9.545, 3.818, 11.253], [-9.545, 7.635, 11.249], [1.909, 7.636, 11.246], [1.91, 11.454, 11.248], [-7.63, 3.823, 13.214], [-7.627, 7.642, 13.205], [-7.634, 11.464, 13.208], [-3.835, 3.812, 13.212], [-3.832, 7.633, 13.211], [-3.827, 11.455, 13.215], [-11.452, 3.826, 13.216], [-0.0, 3.818, 13.212], [-0.012, 7.637, 13.205], [-0.021, 11.452, 13.207], [-5.729, 5.734, 13.169], [-5.731, 9.537, 13.174], [-5.735, 13.347, 13.183], [-1.899, 5.741, 13.172], [-1.897, 9.56, 13.176], [-5.72, 1.923, 13.174], [-9.562, 5.72, 13.181], [-9.553, 9.542, 13.171], [1.921, 9.538, 13.171], [-1.895, 1.913, 13.171], [-5.712, 5.72, 15.004], [-5.753, 9.561, 15.003], [-5.744, 13.405, 15.003], [-1.923, 5.681, 14.987], [-1.963, 9.499, 15.002], [-1.945, 13.33, 15.009], [-9.515, 5.785, 14.998], [-9.545, 9.59, 14.987], [1.864, 9.56, 14.985], [-1.939, 1.883, 14.981], [-7.662, 5.733, 15.083], [-7.652, 9.541, 15.087], [-7.628, 13.358, 15.112], [-3.796, 5.742, 15.066], [-3.796, 9.552, 15.069], [-3.813, 13.364, 15.078], [-0.018, 1.91, 15.115], [-0.008, 5.733, 15.095], [0.036, 9.547, 15.092], [-3.778, 1.918, 15.082], [-5.725, 3.851, 15.087], [-5.731, 7.628, 15.093], [-5.729, 11.414, 15.108], [-1.912, 3.846, 15.082], [-1.904, 7.68, 15.1], [-1.901, 11.498, 15.093], [-9.539, 3.789, 15.099], [-9.548, 7.623, 15.082], [1.909, 7.62, 15.078], [1.909, 11.449, 15.065], [-4.382, 18.755, 18.026], [-4.653, 15.435, 17.947], [-1.076, 23.571, 18.015], [-1.332, 20.276, 18.095], [-7.189, 20.54, 18.021], [-7.448, 17.216, 17.945], [-7.698, 13.897, 17.983], [-4.126, 22.064, 18.065], [-9.988, 22.334, 18.093], [-10.224, 19.021, 18.096], [-10.499, 15.708, 18.137], [-6.94, 23.845, 18.091], [-1.584, 16.985, 18.16], [-13.288, 17.511, 18.151], [-9.721, 25.65, 18.108], [-3.247, 20.305, 20.978], [-3.512, 16.981, 20.935], [-3.768, 13.658, 20.932], [-0.208, 21.788, 21.006], [-6.042, 22.091, 20.987], [-6.293, 18.782, 20.952], [-6.546, 15.476, 20.954], [-2.982, 23.624, 21.001], [-8.858, 23.845, 21.014], [-9.105, 20.539, 21.001], [-9.351, 17.24, 21.014], [-5.786, 25.395, 21.002], [-11.914, 22.296, 21.092], [-12.164, 18.995, 21.096], [-12.423, 15.694, 21.072], [-1.956, 21.596, 24.194], [-2.21, 18.287, 24.194], [-2.465, 14.978, 24.194], [-2.72, 11.67, 24.194], [-4.756, 23.378, 24.194], [-5.01, 20.069, 24.194], [-5.265, 16.76, 24.194], [-5.519, 13.451, 24.194], [-7.555, 25.159, 24.194], [-7.81, 21.85, 24.194], [-8.065, 18.542, 24.194], [-8.319, 15.233, 24.194], [-10.61, 23.632, 24.194], [-10.864, 20.323, 24.194], [-11.119, 17.015, 24.194], [-4.162, 18.372, 27.054], [-4.416, 15.063, 27.054], [-0.853, 23.208, 27.054], [-1.108, 19.899, 27.054], [-6.962, 20.154, 27.054], [-7.216, 16.845, 27.054], [-7.471, 13.536, 27.054], [-3.907, 21.681, 27.054], [-9.761, 21.935, 27.054], [-10.016, 18.627, 27.054], [-10.27, 15.318, 27.054], [-6.707, 23.462, 27.054], [-1.362, 16.59, 27.054], [-13.07, 17.099, 27.054], [-9.507, 25.244, 27.054]]}, "structure_relaxed_by_DFT": {"cell_angstrom": [[3.818, 11.453, 0.0], [-11.453, 3.818, 0.0], [0.0, 0.0, 32.554]], "elements": ["Sr", "Sr", "Sr", "Sr", "Sr", "Sr", "Sr", "Sr", "Sr", "Sr", "O", "O", "O", "O", "O", "O", "O", "O", "O", "O", "V", "V", "V", "V", "V", "V", "V", "V", "V", "V", "O", "O", "O", "O", "O", "O", "O", "O", "O", "O", "O", "O", "O", "O", "O", "O", "O", "O", "O", "O", "Sr", "Sr", "Sr", "Sr", "Sr", "Sr", "Sr", "Sr", "Sr", "Sr", "O", "O", "O", "O", "O", "O", "O", "O", "O", "O", "V", "V", "V", "V", "V", "V", "V", "V", "V", "V", "O", "O", "O", "O", "O", "O", "O", "O", "O", "O", "O", "O", "O", "O", "O", "O", "O", "O", "O", "O", "Sr", "Sr", "Sr", "Sr", "Sr", "Sr", "Sr", "Sr", "Sr", "Sr", "O", "O", "O", "O", "O", "O", "O", "O", "O", "O", "V", "V", "V", "V", "V", "V", "V", "V", "V", "V", "O", "O", "O", "O", "O", "O", "O", "O", "O", "O", "O", "O", "O", "O", "O", "O", "O", "O", "O", "O", "Pb", "Pb", "Pb", "Pb", "Pb", "Pb", "Pb", "Pb", "Pb", "Pb", "Pb", "Pb", "Pb", "Pb", "Pb", "Pb", "Pb", "Pb", "Pb", "Pb", "Pb", "Pb", "Pb", "Pb", "Pb", "Pb", "Pb", "Pb", "Pb", "Pb", "Pb", "Pb", "Pb", "Pb", "Pb", "Pb", "Pb", "Pb", "Pb", "Pb", "Pb", "Pb", "Pb", "Pb", "Pb", "Pb", "Pb", "Pb", "Pb", "Pb", "Pb", "Pb", "Pb", "Pb", "Pb", "Pb", "Pb", "Pb", "Pb", "Pb"], "positions_angstrom": [[-7.636, 3.818, 5.658], [-7.636, 7.636, 5.658], [-7.636, 11.454, 5.658], [-3.818, 3.818, 5.658], [-3.818, 7.636, 5.658], [-3.818, 11.454, 5.658], [0.0, 0.0, 5.658], [0.0, 3.818, 5.658], [0.0, 7.636, 5.658], [0.0, 11.454, 5.658], [-5.726, 5.727, 5.5], [-5.726, 9.545, 5.5], [-5.726, 13.363, 5.5], [-1.909, 5.727, 5.5], [-1.909, 9.545, 5.5], [-5.726, 1.909, 5.5], [-9.544, 5.727, 5.5], [-9.544, 9.545, 5.5], [1.909, 9.545, 5.5], [-1.909, 1.909, 5.5], [-5.726, 5.727, 7.398], [-5.726, 9.545, 7.398], [-5.726, 13.363, 7.398], [-1.908, 5.727, 7.398], [-1.908, 9.545, 7.398], [-5.726, 1.909, 7.398], [-9.544, 5.727, 7.398], [-9.544, 9.545, 7.398], [1.909, 9.545, 7.398], [-1.908, 1.909, 7.398], [-7.636, 5.727, 7.411], [-7.636, 9.545, 7.411], [-7.636, 13.363, 7.411], [-3.818, 5.727, 7.411], [-3.818, 9.545, 7.411], [-3.818, 13.363, 7.411], [0.0, 1.909, 7.411], [0.0, 5.727, 7.411], [0.0, 9.545, 7.411], [-3.818, 1.909, 7.411], [-5.726, 3.818, 7.411], [-5.726, 7.636, 7.411], [-5.726, 11.454, 7.411], [-1.908, 3.818, 7.411], [-1.908, 7.636, 7.411], [-1.908, 11.454, 7.411], [-9.544, 3.818, 7.411], [-9.544, 7.636, 7.411], [1.909, 7.636, 7.411], [1.909, 11.454, 7.411], [-7.636, 3.818, 9.326], [-7.636, 7.636, 9.326], [-7.636, 11.454, 9.326], [-3.818, 3.818, 9.326], [-3.818, 7.636, 9.326], [-3.818, 11.454, 9.326], [0.0, 0.0, 9.326], [0.0, 3.818, 9.326], [0.0, 7.636, 9.326], [0.0, 11.454, 9.326], [-5.727, 5.727, 9.326], [-5.727, 9.545, 9.326], [-5.727, 13.362, 9.326], [-1.909, 5.727, 9.326], [-1.909, 9.545, 9.326], [-5.727, 1.909, 9.326], [-9.545, 5.727, 9.326], [1.909, 5.727, 9.326], [1.909, 9.545, 9.326], [-1.909, 1.909, 9.326], [-5.727, 5.727, 11.23], [-5.726, 9.545, 11.231], [-5.727, 13.362, 11.232], [-1.909, 5.728, 11.231], [-1.909, 9.548, 11.229], [-5.727, 1.911, 11.229], [-9.545, 5.724, 11.231], [1.91, 5.725, 11.232], [1.911, 9.544, 11.23], [-1.908, 1.909, 11.23], [-7.636, 5.726, 11.243], [-7.635, 9.544, 11.243], [-7.635, 13.362, 11.242], [-3.817, 5.728, 11.239], [-3.818, 9.546, 11.241], [-3.819, 13.364, 11.243], [-0.0, 1.908, 11.242], [-0.0, 5.727, 11.241], [0.001, 9.545, 11.24], [-3.816, 1.909, 11.239], [-5.726, 3.819, 11.238], [-5.727, 7.636, 11.241], [-5.728, 11.454, 11.244], [-1.908, 3.819, 11.242], [-1.909, 7.638, 11.24], [-1.909, 11.456, 11.238], [-9.546, 3.817, 11.244], [-9.545, 7.634, 11.243], [1.91, 7.634, 11.242], [1.911, 11.452, 11.242], [-7.624, 3.819, 13.201], [-7.625, 7.638, 13.199], [-7.631, 11.458, 13.208], [-3.824, 3.812, 13.198], [-3.82, 7.632, 13.198], [-3.816, 11.453, 13.201], [-11.448, 3.819, 13.212], [0.002, 3.813, 13.203], [-0.008, 7.632, 13.194], [-0.011, 11.45, 13.194], [-5.727, 5.729, 13.149], [-5.728, 9.542, 13.155], [-5.731, 13.359, 13.158], [-1.908, 5.736, 13.148], [-1.903, 9.559, 13.147], [-5.723, 1.918, 13.146], [-9.55, 5.721, 13.158], [-9.546, 9.536, 13.152], [1.912, 9.538, 13.152], [-1.907, 1.91, 13.151], [-5.698, 5.714, 14.978], [-5.724, 9.543, 14.981], [-5.709, 13.381, 14.983], [-1.911, 5.701, 14.975], [-1.93, 9.516, 14.976], [-1.907, 13.335, 14.979], [-9.506, 5.758, 14.98], [-9.546, 9.564, 14.974], [1.875, 9.546, 14.972], [-1.924, 1.89, 14.972], [-7.638, 5.73, 15.068], [-7.636, 9.547, 15.074], [-7.637, 13.363, 15.084], [-3.812, 5.733, 15.046], [-3.807, 9.549, 15.05], [-3.814, 13.365, 15.06], [-0.017, 1.903, 15.078], [-0.009, 5.72, 15.06], [0.008, 9.541, 15.059], [-3.806, 1.91, 15.053], [-5.722, 3.828, 15.057], [-5.723, 7.632, 15.063], [-5.717, 11.444, 15.074], [-1.918, 3.83, 15.061], [-1.907, 7.661, 15.053], [-1.904, 11.477, 15.053], [-9.528, 3.813, 15.074], [-9.54, 7.626, 15.06], [1.902, 7.622, 15.053], [1.896, 11.445, 15.055], [-4.263, 18.55, 17.849], [-4.517, 15.247, 17.731], [-0.938, 23.37, 17.778], [-1.204, 20.065, 17.96], [-7.093, 20.338, 17.866], [-7.354, 17.032, 17.781], [-7.576, 13.702, 17.766], [-4.001, 21.845, 17.819], [-9.871, 22.128, 17.901], [-10.152, 18.821, 17.844], [-10.402, 15.497, 17.884], [-6.833, 23.642, 17.908], [-1.489, 16.772, 18.06], [-13.187, 17.288, 18.064], [-9.607, 25.431, 18.029], [-3.188, 20.212, 20.724], [-3.46, 16.872, 20.716], [-3.713, 13.548, 20.685], [-0.152, 21.678, 20.764], [-5.959, 21.975, 20.72], [-6.213, 18.674, 20.703], [-6.456, 15.374, 20.686], [-2.906, 23.531, 20.69], [-8.795, 23.707, 20.775], [-9.038, 20.394, 20.716], [-9.276, 17.094, 20.723], [-5.708, 25.264, 20.745], [-11.856, 22.172, 20.837], [-12.096, 18.87, 20.879], [-12.354, 15.573, 20.839], [-2.064, 21.766, 23.807], [-2.319, 18.458, 23.807], [-2.573, 15.149, 23.807], [-2.828, 11.84, 23.807], [-4.864, 23.548, 23.807], [-5.118, 20.239, 23.807], [-5.373, 16.93, 23.807], [-5.627, 13.622, 23.807], [-7.664, 25.33, 23.807], [-7.918, 22.021, 23.807], [-8.173, 18.712, 23.807], [-8.427, 15.403, 23.807], [-10.718, 23.802, 23.807], [-10.972, 20.494, 23.807], [-11.227, 17.185, 23.807], [-4.27, 18.542, 26.667], [-4.524, 15.234, 26.667], [-0.961, 23.378, 26.667], [-1.216, 20.07, 26.667], [-7.07, 20.324, 26.667], [-7.324, 17.015, 26.667], [-7.579, 13.706, 26.667], [-4.015, 21.851, 26.667], [-9.869, 22.106, 26.667], [-10.124, 18.797, 26.667], [-10.378, 15.488, 26.667], [-6.815, 23.633, 26.667], [-1.47, 16.761, 26.667], [-13.178, 17.27, 26.667], [-9.615, 25.414, 26.667]]}, "notes_on_the_results": {"known_limit": "The work to part is the strained film's, while the metal's surface energy is the unstrained one. The contact angle, the cap on the work of adhesion and any interface energy therefore mix the two, and may be biased where the strain changes the film's area by over 5%, as it does in this cell. The size of that bias wasn't calculated. There is no Hubbard U, and no spin unless the metal is a magnet, so the oxide's metal ions at the cut face may be poorly described. "}, "run_times": ["search of a film's placings with PET-MAD (210 atoms): 253 s on 16 vCPUs (AMD EPYC).", "r²SCAN+rVV10 relaxation of a slab, 5 runs (60 to 210 atoms): 64 to 2,089 s each on 16 vCPUs (AMD EPYC, Intel Xeon)."]}